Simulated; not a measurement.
{"formula": "KAcCoO4", "space_group": "P2_1/m", "property": "relaxed structure and formation energy", "method": {"name": "r²SCAN+U (U = 2.3 eV on Co)", "program": "dft", "known_error": "On oxides and halides with a U in our tests, it missed measured formation enthalpies by 0.03 eV per atom and volumes by 1% on average."}, "notes": ["The values with spin–orbit coupling rest on a further run, with no atom moved and the spins started along c. All the others leave it out.", "The hull is built from a list of measured and predicted phases of these elements, in the same method. Most of those were relaxed by a learned potential and then loosely by DFT, which in a few left the potential's cell as it was.", "The energies of the metals with a U, and of O₂, F₂ and Cl₂, each have a shift that is fitted to measured formation enthalpies.", "A label such as O1 counts that element's sites, in the structure's order.", "The formation energy is relative to bcc K, Co's fitted energy, fcc Ac and O₂'s fitted energy.", "Our list of phases has no other structure of this formula, so none was compared.", "Actinium has no stable isotope, so this crystal is radioactive.", "Its gap is called direct or indirect in the zone of the magnetic cell, which is twice as large as the crystal's primitive cell and folds its bands.", "In our tests on oxides, the gap in r²SCAN with a U missed measured ones by 0.5 eV on average, and was about as often too wide as too narrow.", "r²SCAN+U can choose the wrong magnetic order, or give one to a crystal that really has none."], "values": {"formation_energy_eV_per_atom": -2.101, "energy_above_hull_meV_per_atom": 103, "band_gap_eV": 1.92, "gap_is_direct": false, "least_direct_gap_eV": 1.94, "density_g_per_cm3": 4.5, "volume_Å3_per_atom": 20.5, "magnetic_order": "antiferromagnetic", "kind_of_order_is_decided_in_this_method": true, "net_moment_μB_per_formula_unit": 0.0, "formation_energy_with_spin_orbit_eV_per_atom": -2.099, "band_gap_with_spin_orbit_eV": 1.91, "dimensions_of_bonding": 3, "is_polar": false, "nearest_neighbours_Å": {"Co–O": 1.79, "Ac–O": 2.51, "K–O": 2.67}, "neighbours": {"K": "6 O at 2.67 to 2.99 Å", "Co": "4 O at 1.79 Å [CoO₄ tetrahedron, angles 102 to 117°]", "Ac": "8 O (6 at 2.51 to 2.63 and 2 at 3.13 Å)", "O1": "1 Co at 1.79 Å, 3 Ac (1 at 2.63 and 2 at 3.13 Å) and 1 K at 2.78 Å", "O2": "1 Co at 1.79 Å, 1 Ac at 2.52 Å and 3 K (1 at 2.67 and 2 at 2.99 Å)", "O3": "1 Co at 1.79 Å, 2 Ac at 2.51 and 2.58 Å and 1 K at 2.77 Å"}, "shortest_distances_of_other_pairs_Å": {"Co–Ac": 3.21, "K–Co": 3.36, "K–Ac": 3.7, "K–K": 3.76}, "lowest_mixture_of_other_formulas": [{"formula": "K2CoO3", "space_group": "Cmce", "share_of_atoms": 0.429, "formation_energy_eV_per_atom": -1.427, "structure_is_from": "Alexandria"}, {"formula": "AcCoO3", "space_group": "C2/c", "share_of_atoms": 0.357, "formation_energy_eV_per_atom": -2.548, "structure_is_by_analogy": true}, {"formula": "Ac2O2(O2)", "space_group": "C2/m", "share_of_atoms": 0.214, "formation_energy_eV_per_atom": -3.186, "structure_is_by_analogy": true}], "energy_above_that_mixture_meV_per_atom": 103}, "structure": {"cell": {"a": 6.341, "b": 5.716, "c": 7.92, "beta": 88.31}, "sites": [["K", "2e", 0.0945, 0.25, 0.3637], ["Co", "2e", 0.7985, 0.25, 0.8438], ["Ac", "2e", 0.293, 0.25, 0.9201], ["O", "2e", 0.9073, 0.25, 0.0504], ["O", "2e", 1.0175, 0.25, 0.6968], ["O", "4f", 0.3784, 0.5064, 0.1661]], "relaxed_in": "r²SCAN+U (U = 2.3 eV on Co)", "before_relaxation": {"source": "a calculated one from the Alexandria database", "space_group": "P2_1/m", "cell": {"a": 6.3, "b": 5.794, "c": 7.849, "beta": 93.87}, "sites": [["K", "2e", 0.13, 0.25, 0.3754], ["Co", "2e", 0.7801, 0.25, 0.8375], ["Ac", "2e", 0.2845, 0.25, 0.9258], ["O", "2e", 0.9125, 0.25, 0.0489], ["O", "2e", 0.9892, 0.25, 0.6929], ["O", "4f", 0.4006, 0.5084, 0.1725]]}}, "notes_on_the_results": {"notes": ["DFT reaches this structure both by itself and after a learned potential has taken the relaxation's first steps. No distortion of lower symmetry was looked for, except any that an order of spins or orbitals brings, so the crystal may be unstable against one.", "Through its 4 O, Co shares edges with 4 Ac. Through its 8 O, Ac shares edges with 4 Co and 4 Ac, and corners with 2 Ac. That count leaves out K.", "Occupations of the d shells' natural orbitals, out of 1 for each spin, with U = 2.3 eV on Co: Co, majority 1.00 × 2, 0.99 × 3 and minority 0.45, 0.44, 0.41, 0.32 × 2."]}, "run_times": {"relaxation_and_ground_state": ["The learned potential PET-OMat, first guess at the structure, which DFT may not use (14 atoms): 7 s on 4 vCPUs (AMD EPYC).", "r²SCAN+U single point, 9 runs (14 atoms): from 19 s (36 k-points, light settings) to 3.3 min (36 k-points, spin-polarised) on 4 vCPUs (Intel Xeon), summing to 8.0 min.", "r²SCAN+U single point, 10 runs (spin-polarised): from 21 s (28 atoms, 18 k-points, light settings) to 90 s (28 atoms, 72 k-points) on 16 vCPUs (Intel Xeon), summing to 6.1 min.", "r²SCAN+U relaxation, 4 runs (14 atoms, spin-polarised): from 35 s (36 k-points, 2 steps) to 5.9 min (36 k-points, 21 steps) on 16 vCPUs (Intel Xeon), summing to 10 min.", "r²SCAN+U search for the lowest filling of the orbitals (14 atoms, 12 k-points, spin-polarised, light settings): 44 s on 4 vCPUs (Intel Xeon).", "r²SCAN+U single point with band energies, 3 runs (28 atoms, spin-polarised): from 51 s (12 k-points, bands at 13 k-points) to 3.3 min (72 k-points, bands at 88 k-points) on 16 vCPUs (Intel Xeon), summing to 6.2 min.", "r²SCAN+U+SOC single point with band energies (28 atoms, 12 k-points, bands at 13 k-points): 6.0 min on 16 vCPUs (Intel Xeon).", "Together these used 8.2 vCPU-hours."]}}